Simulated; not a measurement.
{"formula": "Rb2POF5", "space_group": "I4mm", "property": "refractive index and optical absorption", "method": {"name": "r²SCAN by independent particles, moved to HSE06's gap, without excitons, local fields, phonons or spin–orbit coupling", "program": "dft", "known_error": "In our tests on 54 crystals with direct gaps over 1.2 eV, it missed the refractive index measured below the gap by 3% on average, while Abbe numbers were about a quarter too high, and absorption near the edge was often only half the measured."}, "notes": ["The onsets share the error of HSE06's gap. In our tests on 19 crystals other than halides to which it gave over 6 eV, HSE06 missed the measured gap, mostly an edge of absorption, by 0.65 eV on average, and was usually too narrow.", "The remaining notes are on the crystal's structure and ground state.", "The gap of a halide in r²SCAN is typically 25 to 35% too narrow, by our tests."], "values": {"refractive_index_at_long_wavelengths": 1.43, "electronic_permittivity": 2.04, "refractive_index_at_589_nm": 1.43, "refractive_index_at_589_nm_by_polarisation": {"across c": 1.43, "along c": 1.44}, "birefringence_at_long_wavelengths": 0.005, "birefringence_at_589_nm": 0.005, "abbe_number": 110, "onset_of_direct_absorption_at_1_per_μm_eV": 6.9, "onset_above_band_gap_eV": 0.2, "onset_of_direct_absorption_at_10_per_μm_eV": 9.82, "direct_absorption_at_589_nm_per_μm": 0, "efficiency_of_an_ideal_solar_cell_0.5_μm_thick_by_direct_absorption_percent": 0.0}, "structure": {"cell": {"a": 5.787, "c": 8.919}, "sites": [["Rb", "4b", 0, 0.5, 0], ["P", "2a", 0, 0, 0.2352], ["O", "2a", 0, 0, 0.0647], ["F", "2a", 0, 0, 0.4293], ["F", "8c", 0.2036, 0.2036, 0.2571]], "relaxed_in": "r²SCAN", "starting_structure": "a calculated one from the Open Quantum Materials Database"}, "ground_state": {"method": "r²SCAN", "program": "dft", "energy_above_hull_meV_per_atom": 47, "magnetic_order": "none"}, "notes_on_the_results": {"notes": ["Every transition is moved up by 1.12 eV, which makes the least direct gap 6.70 eV, as in HSE06. That is also its band gap.", "The transition across r²SCAN's least direct gap, at Γ, is weak: its Kane energy 2|p|²/m is 0.62 eV, as a mean over polarisations (0.92 across c and 0.00 along c). That is summed over the 2 transitions within about 0.03 eV of the lowest. The first transition at that point whose mean Kane energy is 1 eV or more lies 2.34 eV higher.", "Some polarisation reaches 1 per μm at 6.78 eV, and at 8.52 eV all of them do, a spread of 1.74 eV. By axis, it is first reached at 6.78 eV across c and 8.52 eV along c.", "Up to 14 eV, the mean ε₂, smoothed by 0.1 eV, has a peak of 0.96 at 12.4 eV."]}, "run_times": {"this_property": ["HSE06 single point with band energies (9 atoms, 75 k-points, bands at 4 k-points): 7 s on 16 vCPUs (AMD EPYC).", "r²SCAN single point with independent-particle optics (9 atoms, 5×5×5 k-mesh, 66 bands, k·p interpolation between the k-points): 51 s on 4 vCPUs (Intel Xeon).", "r²SCAN single point with independent-particle optics (9 atoms, 5×5×5 k-mesh, 1 k-point for the optics, 21 empty bands): 23 s on 4 vCPUs (Intel Xeon).", "Together these used 6.8 vCPU-minutes."]}}